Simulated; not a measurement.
{"formula": "V4CoAuC2", "space_group": "P-6m2", "property": "electric field gradients and quadrupole couplings", "method": {"name": "r²SCAN", "program": "dft", "known_error": "These runs use the DFT code's usual PAW data, as the ground state did."}, "notes": ["The gradients are for atoms at rest. Vzz is the tensor's principal value of largest size. A coupling is the size of eQVzz/h, for the isotope's tabulated quadrupole moment Q (Stone, IAEA, INDC(NDS)-0833, 2021). A site's number counts its element's sites in the structure's order.", "Spin–orbit coupling is left out, which can move the gradients at and beside Au. In our tests it moved some heavy elements' by next to nothing, and Bi's in Bi₂Se₃ by over half.", "The gradients are those of the magnetic state, whose order, uneven filling of the orbitals or slight distortion can give a site a gradient or an asymmetry that the structure's symmetry forbids. Where it makes a site's atoms differ, the largest is given. An NQR line leaves out the hyperfine field of that order, which would split it.", "The remaining notes are on the crystal's structure and ground state.", "r²SCAN puts the magnetic metals Cr, Fe and Co too low in energy beside many of their compounds, so one that has been made can seem unstable, most of all where that element is among its competing phases.", "r²SCAN can give a metal moments that are too large, or that the real one lacks, and can choose the wrong order."], "caution": "Some of these results are doubtful; see the notes after them.", "structure": {"cell": {"a": 2.887, "c": 12.934}, "sites": [["V", "2g", 0, 0, 0.325], ["V", "2h", "1/3", "2/3", 0.1533], ["Co", "1a", 0, 0, 0], ["Au", "1d", "1/3", "2/3", 0.5], ["C", "2i", "2/3", "1/3", 0.2402]], "relaxed_in": "r²SCAN", "starting_structure": "a calculated one from the Open Quantum Materials Database"}, "values": {"sites": {"V1": {"Vzz_1e21_V_per_m2": 2.41, "asymmetry": 0.05, "isotope": "51V", "quadrupole_coupling_size_MHz": 3.03, "highest_NQR_line_MHz": 0.65}, "V2": {"Vzz_1e21_V_per_m2": 0.65, "asymmetry": 0.03, "isotope": "51V", "quadrupole_coupling_size_MHz": 0.817, "highest_NQR_line_MHz": 0.175}, "Co": {"Vzz_1e21_V_per_m2": -6.32, "asymmetry": 0.18, "isotope": "59Co", "quadrupole_coupling_size_MHz": 64.2, "highest_NQR_line_MHz": 13.7}, "Au": {"Vzz_1e21_V_per_m2": -17.2, "asymmetry": 0.03, "Vzz_axis": "along c", "isotope": "197Au", "quadrupole_coupling_size_MHz": 228, "highest_NQR_line_MHz": 114}, "C": {"Vzz_1e21_V_per_m2": 0.07, "asymmetry": 0.11}}}, "ground_state": {"method": "r²SCAN", "program": "dft", "energy_above_hull_meV_per_atom": 90, "magnetic_order": "antiferromagnetic"}, "notes_on_the_results": {"notes": ["By Löwdin's projections in the DFT code, Au's d orbitals hold 9.60 electrons, and dxy + dx²−y² − (dxz + dyz)/2 − dz² is +0.07, with z along the axis of Vzz. These counts move charge from anions to cations, so they compare only between sites with like neighbours, and to about 0.03 electron. A positive imbalance makes Vzz more positive, but uneven p orbitals, which aren't counted, often outweigh it.", "The gradient at Au is less sure than the known error says. Those of linear gold(I) were 11 to 38% too small, and those of square-planar gold(III) up to 1.9 mm/s off, most of all where the measured one is near zero.", "At V1, V2, Co and C, a coarser mesh of k-points may change the gradient by up to a quarter, or by 0.04 × 10²¹ V/m² where it is small."]}, "run_times": {"this_property": ["r²SCAN single point with electric field gradients (16 atoms, 1,008 k-points, spin-polarised): 2.7 min on 16 vCPUs (Intel Xeon).", "r²SCAN single point with electric field gradients on a coarser k-mesh as a check (16 atoms, 468 k-points, spin-polarised): 3.5 min on 4 vCPUs (Intel Xeon).", "r²SCAN single point (16 atoms, 600 k-points, spin-polarised): 2.3 min on 16 vCPUs (Intel Xeon).", "Together these used 93 vCPU-minutes."]}}